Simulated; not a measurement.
{"what": "Modifying a surface, as before an etch: added O, on bare Al(110)", "coverage": "24 O atoms in the cell, which is 26.7 per nm², or 3 for each (1×1) cell of the unreconstructed face", "series": "The coverage changes, through 1, 2, 4, 6, 8, 12, 16 and 24 in the cell.", "method": "Plane-wave PAW DFT in our DFT code, with a smooth cutoff centred on 570 eV, a shifted 3×4 mesh, a dipole correction, and Gaussian smearing of 0.2 eV, extrapolated to zero. Slabs and gases were relaxed in r²SCAN+rVV10. RPBE and rev-vdW-DF2 are single points on the r²SCAN+rVV10 structures and lattice, and of those only rev-vdW-DF2 has dispersion. The cell keeps the untreated lattice, so a modified layer can be strained. Energies have no zero-point, thermal or spin–orbit terms, and none is a barrier. Each slab's energy had a search for lower electronic states, spin-polarised ones included. Each gas is the lowest of a few shapes, in each functional's own lowest spin, which needn't be the measured ground state.", "starting_surface": "Al₆₄, over 90.0 Å². The slab was cut from the bulk crystal, with 8 atomic layers. The lowest 3 are held at the bulk's places.", "search": "Basin hopping with short anneals, on the learned potentials PET-MAD-XS and PET-MAD-S (1.6), which have no spin, tried 19,126 structures, with the added atoms on the surface, in its bonds and beneath it. From the lowest, 400 more were tried on another learned potential. The surface's own atoms could move, but none was added or lost. A structure didn't count if a molecule had come off, if two like added atoms had bonded, if one lay among the held atoms, or if it stood over 6 Å above the starting top. DFT calculated 20 of them and relaxed 10, with PET-MAD-S choosing the optimiser's steps. DFT ranked them without spin, apart from the few that had a search for lower states. The lowest in this cell needn't be the real surface's form, nor one that it can reach.", "known_errors": "This kind's check against measurements passed for structures, and missed for energies and levels. In r²SCAN+rVV10, 25 bond lengths of adatoms on metals, Si and Ge were off by a mean 1.3% (0.03 Å), and the commonest site was right in all 30 layers, though for I on Ni(100) the lowest structure was a rebuilt one, and not the measured overlayer. It overbound H, O, Cl and I on metals by a mean 12% of the bond to the free atom (0.41 eV in 14 cases, against a mark of 8%), and by 28% in the four with a halogen. On those 14, rev-vdW-DF2 erred by 12% and RPBE by 5%. They take the lowest calculated coverage, which can be below the measured one. In r²SCAN+rVV10, eight changes of a work function, ionisation energy or electron affinity were off by a mean 38% (0.51 eV, against a mark of 25%), and 11 of 12 measured signs were right. The largest error was 87% (2.6 eV), for O on diamond, where the search found a rebuilt layer that the real surface needn't have. Against nine measured enthalpies of reactions among main-group gases, the bare electronic energies were off by a mean 2% (0.16 eV) in r²SCAN+rVV10, 8% in RPBE, 5% in rev-vdW-DF2 and 2% in HSE06. Against four of tungsten's fluorides, which also lack spin–orbit coupling, r²SCAN+rVV10 overbound by a mean 7% (0.9 eV). Removal energies haven't been checked against measurements, and aren't etch rates. They can jump by several eV between coverages, with how well the hole heals. Of about 1,600 whose remaining atoms another calculation also reached, a fifth were over 10% lower with the rest in its lowest known form. RPBE's removal energies can be far below the others'. In one test each on Si, TiN and HfO₂, relaxing the slabs in RPBE at its own volume raised them by 1, 5 and 19% (up to 0.65 eV), which closed under a fifth of that difference. A second search, twice as hard and from another seed, ended over 0.05 eV a cell above or below the first in 3 of 78 plain overlayers, and in 33 of 76 rebuilt layers. Those 33 differed by a median 3% of the mean reaction energy (0.04 eV), and four by over 10%. On the same structures and one k-point, VASP differed from our DFT code by a mean 0.7% in both 173 reaction energies (0.01 eV) and 100 removal energies (0.03 eV). Lower structures can still have been missed. A rebuilt layer's shift of levels depends on the structure that its search ended in, which all the methods share. In 76 such layers a second search moved it by a mean 22% (0.24 eV) in r²SCAN+rVV10, and by up to 2 eV, with a change of sign. It moved 78 plain overlayers' shifts by a mean 4%, and seven of those by 0.05 to 0.5 eV.", "lowest_structure_in_r²SCAN+rVV10": "Back bonds broken in the cell: 60. Added atoms that lie beneath a neighbour: 16. Atoms other than H, N, O, S and halogens that lie over 1.2 Å from the starting places that they best match: 12 Al (up to 4.6 Å; 8 lifted by over 1.5 Å, and at most 4.5). With so many moved, another matching of the atoms could give far fewer broken and new bonds. New bonds among the surface's own atoms: 4 Al–Al.", "reaction_energies_eV (negative is downhill)": [{"reaction": "1/2 O₂(g) → O(surface)", "mean_from_the_starting_surface": {"r²SCAN+rVV10": -5.17, "RPBE": -4.42, "rev-vdW-DF2": -4.98}, "methods_on_its_sign": "they agree", "mean_from_16_to_24_in_the_cell": {"r²SCAN+rVV10": -5.45, "RPBE": -4.62, "rev-vdW-DF2": -5.2}}, {"reaction": "O(g) → O(surface)", "mean_from_the_starting_surface": {"r²SCAN+rVV10": -8.0, "RPBE": -7.32, "rev-vdW-DF2": -8.06}, "methods_on_its_sign": "they agree"}, {"reaction": "H₂O(g) → O(surface) + H₂(g)", "mean_from_the_starting_surface": {"r²SCAN+rVV10": -2.69, "RPBE": -2.06, "rev-vdW-DF2": -2.55}, "methods_on_its_sign": "they agree"}], "taking_off_an_atom": {"about": "The energy to take one atom of the surface into the gas, alone or with ligands from within 5 Å. PET-MAD-S ranked up to 12 unlike atoms that have enough within that reach, mostly with only their own and the nearest others, and DFT relaxed what the easiest of those left behind. That had no further search, so each value is an upper bound on its reaction's energy in this cell. A lone atom was taken from a modified site. Bonds and moves are net changes, since a like atom can drop into the hole. Only these products were tried.", "from_this_surface": [{"leaves_as": "Al(g)", "its_unpaired_electrons_in_r²SCAN+rVV10": 1, "energy_eV": {"r²SCAN+rVV10": 5.72, "RPBE": 4.86, "rev-vdW-DF2": 5.38}, "methods_on_the_sign": "they agree", "bonds_cut": {"Al–Al": 3, "Al–O": 5}, "net_bonds_gained_by_the_rest": {"Al–Al": 3, "Al–O": 4}, "atoms_tried": 12, "largest_move_of_the_rest_Å": 1.54}, {"leaves_as": "AlO(g)", "its_unpaired_electrons_in_r²SCAN+rVV10": 1, "energy_eV": {"r²SCAN+rVV10": 8.11, "RPBE": 6.47, "rev-vdW-DF2": 7.26}, "methods_on_the_sign": "they agree", "bonds_cut": {"Al–Al": 6, "Al–O": 5}, "net_bonds_gained_by_the_rest": {"Al–O": 2}, "its_ligands": "It had 1 of its 1 ligand, but by the net change it left 1 of those behind, and took 1 from other atoms.", "atoms_tried": 12, "largest_move_of_the_rest_Å": 1.45}], "from_the_starting_surface": [{"leaves_as": "Al(g)", "its_unpaired_electrons_in_r²SCAN+rVV10": 1, "energy_eV": {"r²SCAN+rVV10": 3.92, "RPBE": 3.27, "rev-vdW-DF2": 3.48}, "methods_on_the_sign": "they agree", "bonds_cut": {"Al–Al": 7}, "atoms_tried": 3, "largest_move_of_the_rest_Å": 0.09}]}, "the_modified_layer": {"about": "All in r²SCAN+rVV10, as means over each group. For the surface's own atoms, two numbers are the values before and after the modification. Bonds are judged by distance. A back bond joins two of the starting surface's atoms, other than H and terminal groups, and counts as broken once it's 25% longer or another atom has gone into it. ICOHP (more negative for a stronger covalent bond, and not a bond energy) and the bond order ICOBI come from our DFT code's own, still provisional projection, and compare only between bonds of the same elements. Bader's charges are left out where their basins are in doubt. Löwdin's depend on the projection, and show only trends.", "added_atoms": [{"atoms": "16 O, bonded to 3 Al, with at least one of those over 0.6 Å above it", "height_over_those_Å": 0.07, "Bader_charge_e": -1.76, "Löwdin_charge_e": -0.84, "O–Al": {"length_Å": 1.806, "range_Å": [1.73, 2.0], "ICOHP_eV": -5.54, "ICOBI": 0.51}}, {"atoms": "4 O, bonded to 3 Al", "height_over_those_Å": 0.5, "Bader_charge_e": -1.72, "Löwdin_charge_e": -0.86, "O–Al": {"length_Å": 1.809, "range_Å": [1.75, 1.98], "ICOHP_eV": -5.5, "ICOBI": 0.52}}, {"atoms": "4 O, bonded to 2 Al", "height_over_those_Å": 0.58, "Bader_charge_e": -1.69, "Löwdin_charge_e": -0.88, "O–Al": {"length_Å": 1.691, "range_Å": [1.67, 1.73], "ICOHP_eV": -7.54, "ICOBI": 0.77}}], "lowest_and_highest_added_atom_over_the_starting_top_Å": [-1.26, 3.9], "mean_distance_to_the_nearest_like_added_atom_Å": {"O": 2.63}, "the_surface's_atoms": [{"atoms": "3 Al, bonded to 1 O of the added atoms", "rise_Å": -0.11, "Bader_charge_e": [-0.02, 0.52], "change_of_Löwdin_charge_e": 0.27, "back_bonds_an_atom": {"before": 12.0, "kept": 9.0, "broken": 3.0}, "kept_back_bonds": {"to": "Al", "length_Å": [2.82, 2.841], "ICOHP_eV": [-1.68, -1.75], "ICOBI": [0.226, 0.241]}}, {"atoms": "2 Al, bonded to 2 O of the added atoms", "rise_Å": 0.37, "Bader_charge_e": [-0.02, 1.23], "change_of_Löwdin_charge_e": 0.61, "back_bonds_an_atom": {"before": 12.0, "kept": 9.0, "broken": 3.0, "new": {"Al": 1.0}}, "kept_back_bonds": {"to": "Al", "length_Å": [2.816, 3.066], "ICOHP_eV": [-1.69, -1.25], "ICOBI": [0.232, 0.174]}}, {"atoms": "4 Al, bonded to 3 O of the added atoms", "rise_Å": 0.09, "Bader_charge_e": [0.0, null], "change_of_Löwdin_charge_e": 0.95, "back_bonds_an_atom": {"before": 9.0, "kept": 4.0, "broken": 5.0, "new": {"Al": 0.8}}, "kept_back_bonds": {"to": "Al", "length_Å": [2.819, 2.893], "ICOHP_eV": [-1.75, -1.47], "ICOBI": [0.258, 0.181]}}, {"atoms": "4 Al, bonded to 4 O of the added atoms", "rise_Å": 0.83, "Bader_charge_e": [0.0, 2.58], "change_of_Löwdin_charge_e": 1.32, "back_bonds_an_atom": {"before": 9.0, "kept": 4.8, "broken": 4.2, "new": {"Al": 0.5}}, "kept_back_bonds": {"to": "Al", "length_Å": [2.791, 3.036], "ICOHP_eV": [-1.97, -0.49], "ICOBI": [0.307, 0.025]}}, {"atoms": "7 lifted Al, bonded to 4 O of the added atoms", "rise_Å": 2.93, "Bader_charge_e": [-0.01, 2.58], "change_of_Löwdin_charge_e": 1.35, "back_bonds_an_atom": {"before": 8.7, "kept": 3.1, "broken": 5.6}, "kept_back_bonds": {"to": "Al", "length_Å": [2.788, 2.928], "ICOHP_eV": [-2.02, -0.58], "ICOBI": [0.312, 0.029]}}, {"atoms": "1 lifted Al, bonded to 5 O of the added atoms", "rise_Å": 4.05, "Bader_charge_e": [0.07, 2.58], "change_of_Löwdin_charge_e": 1.38, "back_bonds_an_atom": {"before": 11.0, "kept": 5.0, "broken": 6.0}, "kept_back_bonds": {"to": "Al", "length_Å": [2.794, 2.873], "ICOHP_eV": [-1.98, -0.61], "ICOBI": [0.302, 0.032]}}], "broken_back_bonds_in_the_cell": 60}, "levels_eV": {"work_function_before_and_after": {"r²SCAN+rVV10": [4.18, 4.63], "RPBE": [4.03, 4.43], "rev-vdW-DF2": [4.26, 4.79]}, "its_change": {"r²SCAN+rVV10": 0.45, "RPBE": 0.4, "rev-vdW-DF2": 0.53}}, "other_structures": {"others_that_r²SCAN+rVV10_relaxed_to_within_0.01_to_0.2_eV_a_cell": 6}, "structure": {"about": "Relaxed in r²SCAN+rVV10, in Cartesian Å, and without its 34 deepest atoms.", "cell": [[11.281, 0.0, 0.0], [0.0, 7.977, 0.0], [0.0, 0.0, 29.0]], "added": ["O 5.88 4.99 15.72", "O 0.17 4.75 15.43", "O 8.80 6.22 15.10", "O 3.13 3.54 15.02", "O 3.06 5.99 14.93", "O 8.39 3.84 14.56", "O 7.90 0.95 14.14", "O 2.26 0.76 13.94", "O 7.03 6.33 13.32", "O 1.34 3.36 13.31", "O 4.92 4.75 13.21", "O 1.36 6.15 13.13", "O 10.30 4.84 12.96", "O 9.84 7.43 12.69", "O 9.78 2.27 12.62", "O 4.20 7.31 12.56", "O 4.06 2.28 12.55", "O 6.93 2.77 12.22", "O 0.35 3.29 10.78", "O 0.00 0.66 10.70", "O 5.61 0.87 10.64", "O 8.37 0.81 10.63", "O 2.68 0.83 10.57", "O 11.21 5.99 10.56"], "others": ["Al 4.37 4.79 14.95", "Al 7.28 5.24 14.81", "Al 9.91 4.88 14.74", "Al 1.66 4.77 14.54", "Al 8.42 7.38 13.81", "Al 2.73 2.36 13.79", "Al 2.73 7.15 13.66", "Al 8.17 2.48 13.48", "Al 11.12 3.39 12.45", "Al 11.12 6.26 12.29", "Al 5.57 6.16 12.29", "Al 5.27 3.48 12.04", "Al 9.81 0.84 11.61", "Al 4.11 0.80 11.59", "Al 7.03 2.05 10.51", "Al 1.24 1.86 10.12", "Al 5.64 4.89 9.82", "Al 11.24 4.50 9.47", "Al 11.27 7.38 9.33", "Al 5.62 7.97 9.00", "Al 8.37 4.00 8.97", "Al 8.48 0.07 8.91", "Al 2.99 3.99 8.90", "Al 2.80 0.02 8.87", "Al 7.03 6.00 7.69", "Al 4.27 6.00 7.65", "Al 1.46 5.94 7.61", "Al 7.02 2.00 7.60", "Al 9.93 2.01 7.58", "Al 9.80 5.99 7.56"]}, "run_times": ["r²SCAN+rVV10 relaxation of the starting surface in our DFT code, with other functionals' single points (64 atoms): 290 s on 16 vCPUs (AMD EPYC).", "r²SCAN+rVV10 relaxations of a gas in our DFT code, with other functionals' single points, 6 runs (1 to 3 atoms): 29 to 1,029 s each on 8 vCPUs (AMD EPYC).", "relaxations with the treatment undone, on the learned potential PET-MAD-S (1.6): 60 s on 32 vCPUs (AMD EPYC 9755).", "r²SCAN+rVV10 relaxations of the surfaces that products leave behind, in our DFT code, with other functionals' single points, 2 runs (63 to 87 atoms): 539 to 1,571 s each on 32 vCPUs (AMD EPYC, AMD EPYC 9755).", "basin hopping on the learned potentials PET-MAD-XS and PET-MAD-S (1.6), 2 runs (88 atoms): 1,871 to 3,371 s each on 16 vCPUs (AMD EPYC).", "random changes to structures, with no calculation, 2 runs: 8 s each on 4 vCPUs (AMD EPYC, Intel Xeon).", "relaxations with a learned potential, and not DFT, 2 runs (88 atoms): 29 to 38 s each on one shared H100.", "r²SCAN+rVV10 relaxations of a coverage's candidates in our DFT code, with other functionals' single points (88 atoms): 1,415 s on 32 vCPUs (Intel Xeon)."]}